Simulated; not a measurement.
{"formula": "La5Bi4S", "space_group": "Immm", "property": "optical response and colour of a metal", "method": {"name": "r²SCAN+rVV10", "program": "dft", "known_error": "In our tests on 21 metals, its reflectance near 633 nm missed the measured one by 4 percentage points in the median, but by 19 to 28 in copper, TiN and AuAl₂, and in an earlier test by 38 in VN."}, "notes": ["The spectrum is that of independent particles, without local fields or spin–orbit coupling. The free electrons' damping isn't calculated, but taken as 0.1 eV. The transitions between bands are smeared by 0.1 eV, and their lifetimes, which would smooth peaks and dips, are left out.", "A reflectance is a flat surface's at normal incidence, and the colour is that of its mirror reflection in daylight. They and ε are means over polarisations. The film is free-standing and has that mean ε, and the sunlight is AM1.5G. The sphere is far smaller than the wavelength, and a value for a range is a mean over photon energy.", "r²SCAN+rVV10 misplaces the f levels of La, so the transitions from or to them are unreliable.", "The lowest plasmon is taken as the first energy at which ε₁ rises through zero with an ε₂ under 2, or under 5 if that zero is sharp. The strongest peak of energy loss can lie far higher."], "values": {"unscreened_plasma_energy_of_free_electrons_eV": 2.44, "least_unscreened_plasma_energy_over_polarisations_eV": 1.98, "polarisation_of_plasmon_and_onset": "along a", "lowest_plasmon_eV": 0.75, "interband_onset_eV": null, "width_of_clear_window_above_plasmon_eV": 0.0, "reflectance_percent": {"450 nm": 37, "550 nm": 36, "633 nm": 36, "650 nm": 36}, "permittivity_at_633_nm": {"ε1": 9.5, "ε2": 9.3}, "interband_ε2": {"0.5 eV": 6.2, "0.75 eV": 2.5, "1 eV": 2.5, "1.25 eV": 6.3, "1.5 eV": 8.6, "2 eV": 9.3, "3 eV": 11, "5 eV": 9.5}, "colour_CIELAB": {"L*": 67, "a*": 0, "b*": -1, "C*": 1}, "sunlight_absorbed_by_an_opaque_piece_percent": 64, "daylight_through_a_10_nm_film_percent": 39, "width_of_hyperbolic_range_eV": 0.0, "absorption_of_a_small_sphere_in_water_um2_per_um3": {"400 to 700 nm": 11, "700 to 1350 nm": 3.9}, "mean_interband_ε2_from_800_to_2500_nm": 4.8}, "structure": {"cell": {"a": 4.57, "b": 6.517, "c": 22.92}, "sites": [["La", "2a", 0, 0, 0], ["La", "4i", 0, 0, 0.202], ["La", "4i", 0, 0, 0.4091], ["Bi", "4j", 0.5, 0, 0.0996], ["Bi", "4j", 0.5, 0, 0.3056], ["S", "2d", 0.5, 0, 0.5]], "relaxed_in": "r²SCAN+rVV10", "starting_structure": "a guess, made by putting other elements into a known structure and scaling its cell"}, "ground_state": {"method": "r²SCAN+rVV10", "program": "dft", "energy_above_hull_meV_per_atom": 50, "magnetic_order": "none"}, "notes_on_the_results": {"notes": ["The free electrons' plasma energy is 2.44 eV (2.7 along a, 2.6 along b and 2.0 along c). The plasmon is given for light polarised along a, where the crystal conducts best. With the transitions between bands, the lowest plasmon lies at 0.75 eV, where that polarisation's ε₁ rises through zero and ε₂, with the free electrons' part, is 2.8. With such a loss a zero counts only if its width is under a fifth of its energy, and this one's width is 0.12 eV, which depends on the assumed damping. By axis, the lowest plasmons are: 0.75 eV along a, 0.71 eV along b and none under 8 eV (a zero at 0.75 eV is too damped) along c.", "Up to 8 eV, the mean ε₂ of the transitions between bands has a local peak of 12 at 3.5 eV. For light polarised along a, the ε₂ of the transitions between bands is already over 1 at 0.3 eV, the lowest energy that is looked at, so no onset is given. It is over 1 at the plasmon, so no clear window, in which it would stay under 1, opens there.", "At 633 nm, depending on the polarisation, it reflects 33% along a, 38% along b and 36% along c, a contrast of 5 points.", "Between 0.5 and 5 eV, a small sphere of it in water absorbs with its most prominent peak at 0.68 eV, where its cross-section for each volume is 15 μm² per μm³ and ε is −3.6 + 3.6i for the polarisation that absorbs most. By 5 eV that cross-section has risen further, to 47. The sphere's plasmon needs ε₁ near −3.5 and a small ε₂.", "From 5.20 eV to 5.28 eV, ε₁ is negative for one polarisation and positive for another. But to count as hyperbolic it has to be larger in size than ε₂ in both, and no such range is 0.05 eV wide. Within that stretch it comes nearest at 5.25 eV, where ε is −0.22 + 9.4i along a, 0.39 + 11i along b and −0.40 + 10i along c."]}, "run_times": {"this_property": ["r²SCAN+rVV10 single point with independent-particle optics (10 atoms, 240 k-points, 120-point k-mesh for the optics, 213 bands, k·p interpolation between the k-points): 55 s on 16 vCPUs (AMD EPYC)."]}}